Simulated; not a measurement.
{"formula": "ThFe4P2", "space_group": "Pnnm", "property": "orbital make-up of the electronic states", "method": {"name": "r²SCAN, with Löwdin's projections of the states", "program": "our DFT code", "known_error": "In our tests on 61 crystals, our DFT code and VASP agreed within 0.05 eV on a centre and 1 point on a share nine times in ten, but another choice of orbitals often changes a share by 10 to 60% of itself, and typically moves a centre by 0.1 eV, or by 0.3 for an early metal's d and 0.7 for a metal's p."}, "notes": ["Our DFT code projects the states on free atoms' orbitals, made orthogonal by Löwdin's method, and our own script averages over energy, so counts and shares are approximate.", "A shell's centre is the mean energy of the middle 80% of its filled states, over all its element's atoms, and its marks are the means around their 10% and 90% points. Its count includes its share of the bonds, so a formally empty shell has one too.", "Energies are from the Fermi level, and states are counted down to −12 eV, or −17 for Th 6d and P 3p. A shell may have gaps between its marks, so its centre is a mean and needn't be a level. Weight in a distant band can pull a mark far out, and the centre too.", "Densities of states are of both spins, and are converged to about 5%, except beside narrow peaks and in dips. Those at the Fermi level are averaged over about 0.1 eV, so beside a steep edge they take in its tail.", "The rest of the states lies in shells that aren't named, such as most elements' outer s, or in no orbital, as between the atoms. Most metals' empty p shells aren't projected on, so their neighbours' counts and shares take in part of that weight.", "The d shell of Th is wide enough to take in part of the neighbours' states, so its weight in the filled states and at the Fermi level can be too high.", "The f shell of Th is empty in the free atom, so its count is mixed in from other states, and its weight in the filled states and at the Fermi level depends much on the projection.", "These states are calculated without spin–orbit coupling, which would split Th 5f and Th 6d.", "The remaining notes are on the crystal's structure and ground state.", "r²SCAN puts the magnetic metals Cr, Fe and Co too low in energy beside many of their compounds, so one that has been made can seem unstable, most of all where that element is among its competing phases.", "A non-collinear magnetic order, of which none was calculated, may be lower.", "r²SCAN can give a metal moments that are too large, or that the real one lacks, and can choose the wrong order."], "caution": "The crystal's structure or ground state is in some doubt; see the notes after the results.", "structure": {"cell": {"a": 10.311, "b": 14.962, "c": 3.942}, "sites": [["Th", "2a", 0, 0, 0], ["Th", "4g", 0.1316, 0.2578, 0], ["Fe", "4g", 0.0577, 0.5711, 0], ["Fe", "4g", 0.1641, 0.7156, 0], ["Fe", "4g", 0.2459, 0.4563, 0], ["Fe", "4g", 0.2821, 0.0749, 0], ["Fe", "4g", 0.4109, 0.9398, 0], ["Fe", "4g", 0.4194, 0.3388, 0], ["P", "4g", 0.207, 0.864, 0], ["P", "4g", 0.3468, 0.6084, 0], ["P", "4g", 0.4377, 0.1818, 0]], "relaxed_in": "r²SCAN", "starting_structure": "a calculated one from the Materials Project"}, "values": {"filled_shells": {"Th 6d": {"electrons_per_atom": 3.1, "centre_eV": -3.39, "lower_mark_eV": null, "upper_mark_eV": -0.7}, "Th 5f": {"electrons_per_atom": 0.7, "centre_eV": -2.06, "lower_mark_eV": -5.6, "upper_mark_eV": -0.3}, "Fe 3d": {"electrons_per_atom": 6.8, "centre_eV": -2.61, "lower_mark_eV": -4.8, "upper_mark_eV": -0.8}, "P 3p": {"electrons_per_atom": 3.8, "centre_eV": -4.67, "lower_mark_eV": -6.6, "upper_mark_eV": -1.7}}, "states_at_the_fermi_level_per_eV_per_atom": 0.48, "mean_states_per_eV_per_atom_in_ranges_from_the_fermi_level": {"−1.5 to 0 eV": 0.87, "−0.3 to 0 eV": 0.56, "0 to 0.3 eV": 0.54, "0 to 1.5 eV": 0.65}, "shares_at_the_fermi_level_percent": {"Fe 3d": 70, "Th 6d": 9, "P 3p": 7, "Th 5f": 6, "the rest": 9}, "states_at_the_fermi_level_per_eV_per_atom_of_its_element": {"Th 6d": 0.29, "Th 5f": 0.2, "Fe 3d": 0.59, "P 3p": 0.12}}, "ground_state": {"method": "r²SCAN", "program": "our DFT code", "energy_above_hull_meV_per_atom": 59, "magnetic_order": "antiferromagnetic"}, "notes_on_the_results": {"notes": ["Part of Th 6d lies far down, among the s bands, which pull its lower mark down to −9.4 eV, so that isn't given as a value.", "Within 1.5 eV of the Fermi level the density of states, per eV and atom and averaged over about 0.1 eV, is highest (1.20) at the lower end of that range. Within 1.5 eV of the Fermi level it is lowest (0.48) at the Fermi level.", "The remaining notes are on the crystal's structure and ground state.", "In its magnetic order, a distortion shifts atoms by up to 0.06 Å, which is averaged out in the structure that is given."]}, "run_times": {"this_property": ["Our DFT code, r²SCAN single point with density of states (84 atoms, 81 k-points, 340-point k-mesh for the density of states, spin-polarised): 3.0 h on 16 vCPUs (AMD EPYC)."]}}